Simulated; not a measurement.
{"formula": "Hf2FeCoIr2Al2", "space_group": "P-4m2", "property": "magnetic ground state among collinear orders", "method": {"name": "r²SCAN", "program": "dft", "known_error": "On metals of V to Ni other than oxides and halides in our tests, it told rightly whether a magnet has a net moment or is an antiferromagnet in 82 of 96, made strong magnets' net moments 14% too large on average, and gave moments to 13 of 22 that have no magnetic order. Its competing phases and elements may have used any of our builds. Put on one zero, their energies agreed within 0.13 meV per atom in nine of ten, but about one magnetic run in fifty ended in another state."}, "notes": ["The moments are spins alone, and a site's is that within a sphere whose radius is about 0.4 of its atom's shortest bond.", "A label such as Ir1 counts that element's sites, in the structure's order.", "The values with spin–orbit coupling rest on a further run, with no atom moved and the spins started along c. All the others leave it out.", "r²SCAN puts the magnetic metals Cr, Fe and Co too low in energy beside many of their compounds, so one that has been made can seem unstable, most of all where that element is among its competing phases.", "Plain r²SCAN's moments in the antiferromagnetic metals that we tested were about right where the measured ones are large, but 1 to 2 μB too high where those are about 2 μB or less. Plain r²SCAN also gives moments, small or large, to many metals that have no magnetic order."], "caution": "Some of these results are doubtful; see the notes after them.", "structure": {"cell": {"a": 4.361, "c": 6.171}, "sites": [["Hf", "2g", 0, 0.5, 0.2498], ["Fe", "1a", 0, 0, 0], ["Co", "1c", 0.5, 0.5, 0.5], ["Ir", "1b", 0.5, 0.5, 0], ["Ir", "1d", 0, 0, 0.5], ["Al", "2g", 0, 0.5, 0.7498]], "relaxed_in": "r²SCAN", "starting_structure": "a calculated one from the Open Quantum Materials Database"}, "values": {"magnetic_order": "antiferromagnetic", "kind_of_order_is_decided_in_this_method": true, "net_moment_μB_per_formula_unit": 0.0, "site_moments_μB": {"Co": [1.41, -1.41], "Ir1": [0.09, -0.09]}, "with_spin_orbit": {"sizes_of_spin_moments_μB": {"Co": 1.41}}, "without_it_on_the_same_k_points": {"sizes_of_spin_moments_μB": {"Co": 1.41}}, "list_of_orders": [{"order": "the ground state's order (spins opposed in all of the Co–Co pairs at 4.36 Å and none at 6.17 Å)", "energy_meV_per_magnetic_atom": -5.0}, {"order": "parallel spins on Co with Fe opposed", "energy_meV_per_magnetic_atom": 0}, {"order": "spins opposed in all of the Co–Co pairs at 4.36 Å and 1/6 at 6.17 Å", "energy_meV_per_magnetic_atom": 19.3}, {"order": "spins opposed in all of the Co–Co pairs at 4.36 Å and 1/3 at 6.17 Å", "energy_meV_per_magnetic_atom": 70}]}, "ground_state": {"method": "r²SCAN", "program": "dft", "energy_above_hull_meV_per_atom": 30}, "notes_on_the_results": {"notes": ["By their coarse meshes of k-points, the list's energies can be several meV off.", "Spins are opposed in all of the Co–Co pairs at 4.36 Å and in none at 6.17 Å. The spins form alternating (110) layers, 3.1 Å apart.", "This is the lowest state found from 13 collinear starts. The list's distances and energies, per Co, are from rougher runs with fewer k-points, on the structure relaxed from parallel spins. With the full k-points, and relaxed only where that promised a gain, this state lies 8.9 meV per Co below the state whose large Co spins are parallel. Relaxing this order promised next to no gain, so its structure is the one to which the parallel start relaxed. The list leaves out further states, from +83 up."]}}